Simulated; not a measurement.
{"material": "amorphous SiO₂/largely crystalline HfO₂ with an oxide layer of 75% Eu and 25% U", "family": "dipole layers between amorphous silica and largely crystalline hafnia", "design": {"dopant": "Eu", "codopant": "U", "share": 25}, "added_cations_1e14_per_cm2": {"Eu": 5.44, "U": 1.81}, "method": "Learned potentials made this structure. NEP89 quenched the two films, and PET-MAD relaxed them, and then, with every mass set to 25 u, melted the middle of the stack at 5000 K, held it at 3200 K for 4.5 ps, cooled it to 1400 K in 9 ps and then to 100 K, and relaxed it. r²SCAN in VASP at 420 eV (PAW, Γ point, dipole correction) then relaxed it for up to 12 steps, towards 0.12 eV/Å. Atoms tagged 0 stayed where the potentials put them, and those tagged 2 moved as one body. A threshold shift is the vacuum step of a blank, which is the same stack with a layer of HfO₂, less this stack's. The learned potential is poor for open 4f shells, so it melted Y in place of Eu, and only the DFT relaxation tells the two apart. There Eu is trivalent, with its 4f electrons held in the core, so their levels are left out of the gap. Our DFT code has no PAW file of Eu, Gd or Yb with 4f in the core, so VASP calculated these cells. The undoped ones are our DFT code's.", "check_against_measurements": "This method missed its check: for six elements, differences between mean shifts were 0.32 V off, where 0.25 was allowed and predicting no change gives 0.44. That supports a large change's direction, and not its size. The other quantities are unchecked. No measured shift was compared for Eu. No measured shift was compared for U.", "limits": "There is no silicon channel, gate metal or fixed charge, and the layer was put at the interface by hand. The potentials have no explicit long-range electrostatics. PET-MAD's energies favour large dipoles more than r²SCAN's do, so it probably exaggerates differences between layers. The slab's free faces can set its gap. The melt's height is fixed by an assumed volume for each oxide, which the added thickness mostly repeats.", "note": "This is one small glass. Its step scatters from glass to glass by 0.6 to 1.2 V, depending on the layer, so only the mean of many is a prediction. A state's shares are of its weight inside VASP's PAW spheres, and another division would give other shares.", "zero_of_the_shifts": "The blank only adds HfO₂ to HfO₂, which should shift nothing, yet its vacuum step lies 0.26 ± 0.05 V from that of the stack with no layer, for an unknown cause. So the zero of these shifts is unsure by about that much, and those from the blank were mostly more negative than the measured ones.", "threshold_shift_of_all_cells_V": {"mean": -0.337, "standard_error": 0.071, "cells": 123, "mean_from_the_stack_with_no_layer": -0.099}, "r2SCAN": {"vacuum_step_hafnia_less_silica_eV": -1.468, "slab_gap_eV": 1.473, "highest_filled_state_shares": {"O": 0.94, "Si": 0.0, "Hf": 0.0, "Eu": 0.06, "U": 0.0}, "lowest_empty_state_shares": {"O": 0.03, "Si": 0.0, "Hf": 0.0, "Eu": 0.0, "U": 0.97}, "threshold_shift_V": -0.209, "largest_force_left_eV_per_angstrom": 0.952, "dopants": {"Eu": {"effective_coordination_number": 5.18, "oxygen_bond_angstrom": 2.317, "share_of_its_oxygens_on_Si": 0.27, "share_of_its_oxygens_on_Hf": 0.65}, "U": {"effective_coordination_number": 4.77, "oxygen_bond_angstrom": 2.026, "share_of_its_oxygens_on_Si": 0.0, "share_of_its_oxygens_on_Hf": 0.6}}, "Si_O_Si_bridges": 44, "oxygens_on_one_Si": 8, "O_O_bonds": 0}, "structure_from_the_learned_potentials": {"cell_angstrom": [10.5, 10.5, 30.0], "elements": "O O O O Si O O Si Si Si O O Si O O O O Si Si O O O O O Si Si O Si O O O O O Si Si Si O Si Si Si Si O O O O O O Si O O O O O O O O O O Si Si Si O O Si O O Si O O O Si O O O Hf O O Hf O O O Hf O O Hf O Hf Hf O O O O Hf Hf Hf O O O Hf Hf O O O O O O O Hf Hf Hf Hf O O Hf Hf O O O O Hf O O Hf Hf O Hf O Hf O O O Hf O O O O O O Hf O O O O O O O O O Eu O O Eu O O O U O O O O O Eu Eu Eu Eu U O", "tags": "01001011111001110110111010011010100000000111001001101010000100000110111021211212122221222112111221122222221111111222111112112112121212122222121111111111111111111111111", "positions_angstrom": [[6.782, 2.084, 7.705], [9.628, 8.443, 10.857], [2.41, 1.189, 8.502], [6.141, 0.869, 5.465], [1.36, 5.394, 12.396], [6.708, 7.78, 6.733], [5.879, 10.03, 12.233], [8.289, 3.539, 11.825], [9.954, 4.999, 9.983], [6.306, 8.44, 12.222], [10.239, 1.758, 14.143], [4.824, 8.987, 5.586], [7.979, 6.825, 7.152], [6.814, 3.819, 11.183], [4.573, 6.126, 10.191], [0.743, 5.365, 10.894], [10.348, 5.186, 8.387], [2.504, 0.425, 9.932], [8.47, 7.563, 10.115], [9.706, 1.882, 8.107], [8.782, 4.435, 13.046], [4.963, 7.548, 12.304], [8.76, 6.016, 10.426], [5.014, 4.557, 7.902], [5.259, 0.705, 11.311], [10.426, 5.354, 6.771], [1.465, 5.712, 6.32], [8.807, 1.128, 13.622], [2.056, 9.39, 9.576], [2.702, 5.34, 8.597], [9.336, 3.582, 10.537], [10.083, 3.88, 6.215], [8.117, 2.045, 12.502], [9.359, 0.531, 8.942], [7.016, 2.098, 6.092], [4.957, 0.007, 6.193], [5.346, 5.989, 5.643], [6.513, 0.741, 8.562], [1.21, 9.049, 8.225], [5.143, 7.518, 6.253], [9.977, 2.309, 6.561], [7.089, 8.059, 10.834], [0.804, 9.767, 12.521], [0.607, 6.236, 13.588], [9.336, 6.486, 6.276], [7.905, 10.429, 8.58], [3.947, 0.155, 10.603], [2.366, 6.455, 7.47], [0.948, 1.643, 6.226], [8.876, 10.14, 12.893], [6.234, 1.115, 10.09], [7.331, 5.355, 7.341], [1.695, 1.381, 10.899], [8.602, 1.874, 5.752], [4.276, 3.598, 10.184], [1.222, 7.476, 8.016], [6.362, 3.542, 5.692], [3.753, 7.246, 7.116], [2.174, 0.802, 6.906], [4.273, 6.203, 11.799], [5.979, 4.816, 6.622], [10.334, 9.829, 8.501], [5.356, 10.391, 7.791], [4.13, 4.898, 9.218], [1.809, 9.721, 6.878], [2.717, 6.3, 12.216], [5.261, 3.561, 11.508], [3.577, 0.885, 6.086], [9.605, 0.546, 10.567], [5.013, 2.085, 12.155], [9.933, 9.833, 11.644], [8.545, 7.534, 8.471], [7.559, 5.561, 22.708], [9.356, 3.643, 19.753], [2.307, 6.68, 23.005], [7.068, 8.197, 13.611], [0.418, 7.946, 19.009], [9.309, 1.428, 23.006], [9.391, 1.306, 20.799], [7.557, 8.087, 22.516], [1.365, 3.48, 16.072], [4.057, 4.096, 24.105], [4.049, 2.84, 22.522], [5.807, 8.053, 24.468], [2.307, 1.431, 23.006], [3.888, 9.128, 17.33], [5.809, 6.679, 23.0], [4.056, 9.346, 24.103], [2.31, 5.246, 24.535], [8.402, 6.414, 18.529], [4.803, 1.457, 15.932], [0.554, 8.086, 22.519], [7.597, 2.276, 20.086], [9.821, 7.382, 17.057], [1.984, 4.13, 17.792], [5.81, 5.245, 24.529], [0.555, 2.837, 22.524], [2.72, 9.55, 19.811], [7.882, 9.196, 15.097], [5.808, 1.429, 23.005], [9.308, 2.801, 24.477], [2.305, 8.053, 24.474], [5.807, 10.493, 24.531], [2.308, 10.495, 24.533], [4.057, 0.314, 22.713], [7.557, 2.837, 22.521], [9.386, 6.648, 20.923], [7.567, 7.226, 20.15], [8.84, 4.483, 17.928], [0.628, 2.713, 20.361], [4.013, 0.807, 20.219], [2.346, 6.939, 20.921], [3.989, 1.908, 18.658], [0.557, 9.342, 24.104], [7.558, 9.341, 24.102], [9.308, 10.492, 24.533], [1.31, 7.768, 16.552], [2.173, 1.454, 20.912], [5.72, 6.817, 20.902], [6.727, 9.604, 18.215], [0.436, 5.453, 18.121], [7.558, 0.312, 22.715], [4.094, 8.008, 20.327], [1.859, 9.238, 17.866], [9.307, 8.05, 24.471], [0.695, 6.215, 20.081], [9.172, 3.079, 16.599], [7.559, 4.095, 24.101], [8.102, 9.072, 19.788], [9.306, 5.244, 24.53], [6.129, 9.484, 16.213], [0.558, 4.093, 24.108], [5.827, 1.655, 20.881], [5.806, 2.804, 24.473], [5.668, 6.458, 15.829], [0.558, 0.31, 22.713], [0.56, 5.559, 22.715], [2.306, 2.804, 24.478], [9.31, 6.678, 23.002], [4.049, 8.089, 22.519], [3.939, 4.664, 17.359], [4.057, 5.563, 22.714], [0.279, 10.441, 18.372], [5.252, 9.672, 19.891], [1.436, 3.899, 13.016], [3.431, 8.488, 14.81], [9.234, 5.709, 16.185], [7.153, 1.047, 18.567], [10.145, 4.331, 14.667], [8.031, 0.688, 14.977], [3.313, 7.004, 18.607], [0.231, 1.508, 16.649], [1.138, 2.444, 18.44], [1.654, 4.393, 20.061], [3.266, 0.579, 13.805], [4.055, 10.25, 15.395], [7.031, 3.726, 18.686], [1.913, 0.019, 16.235], [5.967, 7.617, 18.534], [4.79, 4.796, 12.462], [9.722, 8.376, 15.167], [5.365, 2.89, 17.47], [1.65, 1.692, 12.906], [1.197, 8.244, 14.21], [10.214, 9.679, 20.302], [4.498, 6.935, 17.087], [8.33, 8.829, 17.166]]}, "structure_after_r2SCAN": {"cell_angstrom": [10.5, 10.5, 30.0], "elements": "O O O O Si O O Si Si Si O O Si O O O O Si Si O O O O O Si Si O Si O O O O O Si Si Si O Si Si Si Si O O O O O O Si O O O O O O O O O O Si Si Si O O Si O O Si O O O Si O O O Hf O O Hf O O O Hf O O Hf O Hf Hf O O O O Hf Hf Hf O O O Hf Hf O O O O O O O Hf Hf Hf Hf O O Hf Hf O O O O Hf O O Hf Hf O Hf O Hf O O O Hf O O O O O O Hf O O O O O O O O O Eu O O Eu O O O U O O O O O Eu Eu Eu Eu U O", "tags": "01001011111001110110111010011010100000000111001001101010000100000110111021211212122221222112111221122222221111111222111112112112121212122222121111111111111111111111111", "positions_angstrom": [[6.782, 2.084, 7.705], [9.572, 8.48, 10.842], [2.41, 1.189, 8.502], [6.141, 0.869, 5.465], [1.384, 5.47, 12.285], [6.708, 7.78, 6.733], [5.919, 10.045, 12.202], [8.185, 3.579, 11.702], [9.921, 5.001, 9.95], [6.304, 8.444, 12.139], [10.267, 1.885, 13.809], [4.824, 8.987, 5.586], [7.979, 6.825, 7.152], [6.699, 3.853, 11.087], [4.63, 6.122, 10.167], [0.734, 5.358, 10.815], [10.348, 5.186, 8.387], [2.5, 0.426, 9.932], [8.448, 7.571, 10.094], [9.706, 1.882, 8.107], [8.689, 4.478, 12.902], [4.947, 7.584, 12.281], [8.752, 6.033, 10.426], [5.014, 4.557, 7.902], [5.247, 0.707, 11.299], [10.426, 5.354, 6.771], [1.465, 5.712, 6.32], [8.809, 1.251, 13.455], [2.043, 9.393, 9.585], [2.702, 5.34, 8.597], [9.251, 3.587, 10.441], [10.083, 3.88, 6.215], [7.967, 2.09, 12.391], [9.359, 0.531, 8.942], [7.016, 2.098, 6.092], [4.957, 0.007, 6.193], [5.346, 5.989, 5.643], [6.513, 0.741, 8.562], [1.21, 9.049, 8.225], [5.143, 7.518, 6.253], [9.977, 2.309, 6.561], [7.032, 8.073, 10.73], [0.748, 9.843, 12.457], [0.574, 6.302, 13.434], [9.336, 6.486, 6.276], [7.905, 10.429, 8.58], [3.944, 0.138, 10.594], [2.366, 6.455, 7.47], [0.948, 1.643, 6.226], [8.786, 10.209, 12.827], [6.209, 1.147, 10.082], [7.331, 5.355, 7.341], [1.71, 1.399, 10.908], [8.602, 1.874, 5.752], [4.167, 3.598, 10.192], [1.222, 7.476, 8.016], [6.362, 3.542, 5.692], [3.753, 7.246, 7.116], [2.174, 0.802, 6.906], [4.273, 6.24, 11.756], [5.979, 4.816, 6.622], [10.334, 9.829, 8.501], [5.356, 10.391, 7.791], [4.13, 4.898, 9.218], [1.809, 9.721, 6.878], [2.706, 6.422, 12.102], [5.173, 3.573, 11.491], [3.577, 0.885, 6.086], [9.586, 0.594, 10.555], [4.924, 2.088, 12.153], [9.887, 9.871, 11.605], [8.545, 7.534, 8.471], [7.254, 5.66, 22.286], [9.08, 3.824, 19.502], [2.002, 6.779, 22.582], [7.135, 8.139, 13.471], [0.242, 7.874, 18.674], [9.004, 1.527, 22.584], [9.069, 1.38, 20.388], [7.252, 8.186, 22.094], [1.306, 3.284, 15.834], [3.752, 4.195, 23.682], [3.744, 2.939, 22.099], [5.503, 8.152, 24.045], [2.002, 1.53, 22.584], [3.961, 9.807, 17.24], [5.504, 6.778, 22.577], [3.752, 9.444, 23.68], [2.005, 5.345, 24.112], [8.236, 6.504, 18.223], [4.426, 1.74, 15.44], [0.249, 8.185, 22.096], [7.292, 2.399, 19.709], [9.626, 7.502, 16.781], [1.808, 3.888, 17.606], [5.506, 5.344, 24.106], [0.25, 2.936, 22.101], [2.408, 9.666, 19.507], [7.9, 9.344, 14.809], [5.504, 1.528, 22.582], [9.003, 2.9, 24.054], [2.0, 8.152, 24.052], [5.502, 10.592, 24.109], [2.004, 10.594, 24.11], [3.752, 0.413, 22.29], [7.252, 2.936, 22.098], [9.12, 6.83, 20.542], [7.294, 7.356, 19.76], [8.652, 4.599, 17.604], [0.261, 2.738, 20.024], [3.705, 0.98, 19.753], [2.075, 6.944, 20.478], [3.56, 2.297, 18.286], [0.252, 9.441, 23.681], [7.253, 9.44, 23.679], [9.004, 10.59, 24.11], [1.134, 7.725, 16.303], [1.899, 1.53, 20.519], [5.425, 6.954, 20.478], [6.417, 9.736, 17.863], [0.273, 5.319, 17.796], [7.253, 0.411, 22.292], [3.796, 8.154, 19.982], [1.74, 9.177, 17.547], [9.002, 8.149, 24.048], [0.413, 6.142, 19.72], [9.016, 3.202, 16.297], [7.254, 4.194, 23.679], [7.819, 9.19, 19.376], [9.002, 5.343, 24.108], [6.047, 9.82, 15.77], [0.253, 4.192, 23.685], [5.496, 1.797, 20.454], [5.502, 2.903, 24.05], [5.705, 5.876, 15.837], [0.253, 0.409, 22.291], [0.255, 5.658, 22.292], [2.002, 2.903, 24.056], [9.005, 6.777, 22.579], [3.744, 8.188, 22.096], [3.618, 4.849, 17.161], [3.752, 5.662, 22.291], [0.071, 10.23, 17.882], [4.965, 9.793, 19.593], [1.584, 4.003, 12.922], [3.592, 8.075, 15.166], [9.05, 5.854, 15.908], [6.802, 1.172, 18.18], [10.114, 4.431, 14.508], [8.245, 0.849, 14.935], [3.112, 7.458, 18.086], [-0.113, 1.406, 16.263], [0.666, 2.316, 18.162], [1.415, 4.332, 19.752], [3.312, -0.008, 13.494], [3.969, 10.285, 15.308], [6.818, 3.85, 18.344], [1.794, -0.142, 15.78], [5.796, 7.713, 18.076], [4.71, 4.811, 12.45], [9.708, 8.574, 14.964], [5.147, 3.119, 16.999], [1.877, 1.775, 12.935], [1.286, 8.312, 14.068], [10.047, 9.635, 19.993], [4.394, 6.813, 16.703], [8.041, 8.862, 16.809]]}, "run_times": ["melt and quench of 2 cells with the learned potential PET-MAD, 64 runs (167 atoms): 3,577 to 6,317 s each on 4 vCPUs (AMD EPYC, Intel Xeon).", "r²SCAN relaxation in VASP, 128 runs (167 atoms): 1,064 to 16,756 s each on 16 vCPUs (AMD EPYC, Intel Xeon).", "HSE06 single point in VASP, 4 runs (167 atoms): 1,799 to 2,546 s each on 16 vCPUs (AMD EPYC)."]}